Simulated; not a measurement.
{"formula": "TmCrTeO6", "space_group": "P-31c", "property": "relaxed structure and formation energy", "method": {"name": "r²SCAN+U (U = 1 eV on Cr)", "program": "our DFT code", "known_error": "On oxides and halides with a U in our tests, it missed measured formation enthalpies by 0.03 eV per atom and volumes by 1% on average. Its competing phases and elements may have used any of our builds. Put on one zero, their energies agreed within 0.13 meV per atom in nine of ten, but about one magnetic run in fifty ended in another state."}, "notes": ["A learned potential took the relaxation's first steps, and DFT finished it. No distortion of lower symmetry was looked for, except any that an order of spins or orbitals brings, so the crystal may be unstable against one.", "The values with spin–orbit coupling rest on a further run, with no atom moved and the spins started along c. All the others leave it out. In our tests on six compounds, our DFT code and VASP differed by 0.01 eV per atom on average in the coupling's effect on the formation energy.", "The hull is built from a list of measured and predicted phases of these elements, in the same method. Most of those were relaxed by a learned potential and then loosely by DFT, which in a few left the potential's cell as it was.", "The energies of the metals with a U, and of O₂, F₂ and Cl₂, each have a shift that is fitted to measured formation enthalpies.", "The relaxed crystal is itself among the listed phases, one from the Materials Project.", "Tm is calculated as trivalent, with its 4f electrons held in the core, so their moment and levels are left out. Its PAW file is pslibrary's, regenerated with an added f projector that was set by agreement with VASP.", "Holding 4f in the core leaves false steps in formation energy from one lanthanide to the next. In our tests against measurement, and relative to La₂O₃, the sesquioxides in plain r²SCAN are bound too weakly by 0.4 eV for each Pr, 0.25 for Nd and 0.1 for Sm, and too strongly by up to 0.1 for Tb to Er and 0.2 for Tm. Gd's and Lu's, with 4f in the valence, are 0.15 and 0.2 too weak on that scale. The steps are smaller in alloys. The energy above the hull mostly cancels these steps. A frozen 4f shell overstates the lanthanides' contraction. In our r²SCAN tests against measured cells, insulators' volumes were typically 2% too large with Pr or Nd and 1 to 2% too small with Dy to Tm, against 0.5% too large with Y, La or Lu. Tm's empty 4f level may really lie below the conduction band, and narrow the gap.", "Its gap is called direct or indirect in the zone of the magnetic cell, which is twice as large as the crystal's primitive cell and folds its bands.", "In our tests on oxides, the gap in r²SCAN with a U missed measured ones by 0.5 eV on average, and was about as often too wide as too narrow.", "Its values with spin–orbit coupling are our DFT code's without it, plus the changes that VASP finds in r²SCAN+U, since our DFT code can't add it with our PAW files that hold 4f electrons in the core.", "r²SCAN+U can choose the wrong magnetic order, or give one to a crystal that really has none."], "caution": "Some of these results are doubtful; see the notes after them.", "values": {"formation_energy_eV_per_atom": -2.435, "energy_above_hull_meV_per_atom": 0, "band_gap_eV": 3.18, "gap_is_direct": false, "least_direct_gap_eV": 3.37, "density_g_per_cm3": 6.87, "volume_Å3_per_atom": 11.94, "magnetic_order_without_4f_moments": "antiferromagnetic", "kind_of_order_is_decided_in_this_method": true, "net_moment_without_4f_moments_μB_per_formula_unit": 0.0, "formation_energy_with_spin_orbit_eV_per_atom": -2.424, "band_gap_with_spin_orbit_eV": 3.18, "dimensions_of_bonding": 3, "is_polar": false, "nearest_neighbours_Å": {"Te–O": 1.93, "Cr–O": 1.99, "Tm–O": 2.25}, "neighbours": {"Tm": "6 O at 2.25 Å [TmO₆ octahedron]", "Cr": "6 O at 1.99 Å [CrO₆ octahedron, angles 81 to 94°]", "Te": "6 O at 1.93 Å [TeO₆ octahedron, angles 84 to 92°]", "O": "1 Te at 1.93 Å, 1 Cr at 1.99 Å (Te–O–Cr 98°) and 1 Tm at 2.25 Å"}, "shortest_distances_of_other_pairs_Å": {"Tm–Cr": 3.79}, "lowest_mixture_of_other_formulas": [{"formula": "Cr2TeO6", "space_group": "P4_2/mnm", "share_of_atoms": 0.5, "formation_energy_eV_per_atom": -1.906}, {"formula": "Tm2TeO6", "space_group": "P2_12_12_1", "share_of_atoms": 0.5, "formation_energy_eV_per_atom": -2.945, "structure_is_from": "the Materials Project"}], "energy_above_that_mixture_meV_per_atom": -9}, "structure": {"cell": {"a": 5.102, "c": 9.535}, "sites": [["Tm", "2b", 0, 0, 0], ["Cr", "2c", "1/3", "2/3", 0.25], ["Te", "2d", "2/3", "1/3", 0.25], ["O", "12i", 0.009, 0.3621, 0.6384]], "relaxed_in": "r²SCAN+U (U = 1 eV on Cr)", "before_relaxation": {"source": "a calculated one from the Materials Project", "space_group": "P-31c", "cell": {"a": 5.174, "c": 9.652}, "sites": [["Tm", "2b", 0, 0, 0], ["Cr", "2c", "1/3", "2/3", 0.25], ["Te", "2d", "2/3", "1/3", 0.25], ["O", "12i", 0.0102, 0.3619, 0.638]]}}, "notes_on_the_results": {"notes": ["Through its 6 O, Tm shares corners with 6 Cr and 6 Te. Through its 6 O, Cr shares edges with 3 Te, and corners with 6 Tm. Through its 6 O, Te shares edges with 3 Cr, and corners with 6 Tm.", "The formation energy is relative to hcp Tm (taken without spin, though weak 5d moments would lower that metal by about 25 meV per atom in r²SCAN with 4f frozen), Cr's fitted energy, trigonal Te and O₂'s fitted energy.", "Learned potentials relaxed some other structures of this formula and put them higher, and DFT didn't calculate them, so one may still be lower.", "Occupations of the d shells' natural orbitals, out of 1 for each spin, with U = 1 eV on Cr: Cr, majority 0.98 × 3, 0.30 × 2 and minority 0.24 × 2, 0.09 × 2, 0.08.", "In VASP's r²SCAN+U, the gap with spin–orbit coupling is 3.11 eV, against 3.11 eV without it."]}, "run_times": {"relaxation_and_ground_state": ["The learned potential PET-OMat, first guess at the structure, which DFT may not use (18 atoms): 7 s on 4 vCPUs (AMD EPYC).", "Our DFT code, r²SCAN+U single point, 6 runs (18 atoms): from 10 s (48 k-points, light settings) to 17 s (96 k-points, spin-polarised, light settings) on 4 vCPUs (AMD EPYC), summing to 84 s.", "Our DFT code, r²SCAN+U single point, 6 runs (spin-polarised): from 12 s (36 atoms, 24 k-points, light settings) to 49 s (36 atoms, 128 k-points) on 16 vCPUs (AMD EPYC), summing to 2.1 min.", "Our DFT code, r²SCAN+U relaxation (18 atoms, 48 k-points, spin-polarised, 6 steps): 10 s on 16 vCPUs (AMD EPYC).", "Our DFT code, r²SCAN+U single point with band energies, 2 runs (36 atoms, 128 k-points, spin-polarised): 52 s (bands at 10 k-points) and 59 s (bands at 46 k-points) on 16 vCPUs (AMD EPYC)."]}}